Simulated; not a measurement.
{"formula": "SmPdSi", "space_group": "Pnma", "property": "orbital make-up of the electronic states", "method": {"name": "r²SCAN, with Löwdin's projections of the states", "program": "our DFT code", "known_error": "In our tests on 61 crystals, our DFT code and VASP agreed within 0.05 eV on a centre and 1 point on a share nine times in ten, but another choice of orbitals often changes a share by 10 to 60% of itself, and typically moves a centre by 0.1 eV, or by 0.3 for an early metal's d and 0.7 for a metal's p."}, "notes": ["Our DFT code projects the states on free atoms' orbitals, made orthogonal by Löwdin's method, and our own script averages over energy, so counts and shares are approximate.", "A shell's centre is the mean energy of the middle 80% of its filled states, over all its element's atoms, and its marks are the means around their 10% and 90% points. Its count includes its share of the bonds, so a formally empty shell has one too.", "Energies are from the Fermi level, and states are counted down to −12 eV, or −17 for Sm 5d and Si 3p. A shell may have gaps between its marks, so its centre is a mean and needn't be a level. Weight in a distant band can pull a mark far out, and the centre too.", "Densities of states are of both spins, and are converged to about 5%, except beside narrow peaks and in dips. Those at the Fermi level are averaged over about 0.1 eV, so beside a steep edge they take in its tail.", "The rest of the states lies in shells that aren't named, such as most elements' outer s, or in no orbital, as between the atoms. Most metals' empty p shells aren't projected on, so their neighbours' counts and shares take in part of that weight.", "The d shell of Sm is wide enough to take in part of the neighbours' states, so its weight in the filled states and at the Fermi level can be too high.", "The remaining notes are on the crystal's structure and ground state.", "Sm is calculated as trivalent, with its 4f electrons held in the core, so their moment and levels are left out. Its PAW file is pslibrary's, regenerated with an added f projector that was set by agreement with VASP."], "caution": "The crystal's structure or ground state is in some doubt; see the notes after the results.", "values": {"filled_shells": {"Sm 5d": {"electrons_per_atom": 2.1, "centre_eV": -2.47, "lower_mark_eV": -6.7, "upper_mark_eV": -0.3}, "Pd 4d": {"electrons_per_atom": 9.2, "centre_eV": -3.53, "lower_mark_eV": -4.6, "upper_mark_eV": -2.0}, "Si 3p": {"electrons_per_atom": 3.0, "centre_eV": -2.53, "lower_mark_eV": -4.7, "upper_mark_eV": -0.4}}, "states_at_the_fermi_level_per_eV_per_atom": 0.56, "mean_states_per_eV_per_atom_in_ranges_from_the_fermi_level": {"−1.5 to 0 eV": 0.67, "−0.3 to 0 eV": 0.65, "0 to 0.3 eV": 0.45, "0 to 1.5 eV": 0.46}, "shares_at_the_fermi_level_percent": {"Sm 5d": 37, "Si 3p": 36, "Pd 4d": 19, "the rest": 8}, "states_at_the_fermi_level_per_eV_per_atom_of_its_element": {"Sm 5d": 0.62, "Pd 4d": 0.32, "Si 3p": 0.61}}, "structure": {"cell": {"a": 7.2, "b": 4.358, "c": 7.496}, "sites": [["Sm", "4c", -0.0039, 0.25, 0.2029], ["Pd", "4c", 0.1917, 0.25, 0.5821], ["Si", "4c", 0.3043, 0.25, 0.9108]], "relaxed_in": "r²SCAN", "starting_structure": "a calculated one from the Materials Project"}, "ground_state": {"method": "r²SCAN", "program": "our DFT code", "energy_above_hull_meV_per_atom": 36, "magnetic_order_without_4f_moments": "none"}, "notes_on_the_results": {"notes": ["Within 1.5 eV of the Fermi level the density of states, per eV and atom and averaged over about 0.1 eV, is highest (0.87) at −1.20 eV. It stays above half of that from −1.58 to +0.18 eV, which reaches beyond those 1.5 eV. Within 1.5 eV of the Fermi level it is lowest (0.26) at +0.70 eV.", "The remaining notes are on the crystal's structure and ground state.", "The crystal lies 36 meV per atom above another structure of this formula, one from the Materials Project in space group Pnma too but with its atoms arranged differently."]}, "run_times": {"this_property": ["Our DFT code, r²SCAN single point with density of states (12 atoms, 200 k-points, 1,215-point k-mesh for the density of states): 31 s on 16 vCPUs (AMD EPYC)."]}}